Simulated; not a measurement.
{"formula": "C12H11N3O", "space_group": "P2_1", "property": "band gap", "method": {"name": "HSE06, without phonons or spin–orbit coupling, but for the values that name the coupling", "program": "dft", "known_error": ""}, "notes": ["HSE06's band edges were sought on its k-mesh, at points where the ground state's bands lie at or near their edges, and where its own levels pointed to a narrower gap. So a place that symmetry doesn't fix is usually taken from those bands, and is only rough.", "Coordinates of k are in the reciprocal axes of the conventional cell."], "values": {"band_gap_eV": 2.86, "gap_type": "indirect", "valence_top_at": "near k = (0.09, 0, 0.39)", "conduction_bottom_at": "zone-boundary point k = (0.5, 0.5, 0)", "least_direct_gap_eV": 3.01, "least_direct_gap_at": "near k = (0.2, 0.22, 0.33)", "band_gap_with_spin_orbit_eV": 2.86}, "structure": {"cell": {"a": 8.795, "b": 6.069, "c": 10.172, "beta": 115.34}, "sites": [["C", "2a", 0.1105, 0, 0.1814], ["C", "2a", 0.1209, 0.7905, 0.1297], ["C", "2a", 0.1437, 0.7536, 0.6616], ["C", "2a", 0.1771, 0.5912, 0.5793], ["C", "2a", 0.2122, 0.9642, 0.6718], ["C", "2a", 0.2326, 0.159, 0.2], ["C", "2a", 0.2541, 0.7396, 0.0975], ["C", "2a", 0.2747, 0.6426, 0.5067], ["C", "2a", 0.3145, 0.0112, 0.6023], ["C", "2a", 0.345, 0.8514, 0.5185], ["C", "2a", 0.3652, 0.1083, 0.1671], ["C", "2a", 0.3789, 0.897, 0.1157], ["H", "2a", 0.0262, 0.6687, 0.1184], ["H", "2a", 0.1218, 0.4292, 0.5679], ["H", "2a", 0.1809, 0.0899, 0.7317], ["H", "2a", 0.222, 0.3208, 0.2397], ["H", "2a", 0.264, 0.5761, 0.0586], ["H", "2a", 0.2944, 0.5181, 0.4392], ["H", "2a", 0.3679, 0.1748, 0.6119], ["H", "2a", 0.38, 0.4271, 0.8665], ["H", "2a", 0.4204, 0.8901, 0.4606], ["H", "2a", 0.4607, 0.231, 0.1815], ["H", "2a", 0.4767, 0.1868, 0.9371], ["O", "2a", 0.1386, 0.3984, 0.8138], ["N", "2a", 0.0232, 0.7262, 0.7167], ["N", "2a", 0.0251, 0.5437, 0.7801], ["N", "2a", 0.4916, 0.348, 0.9199]], "relaxed_in": "r²SCAN+rVV10", "starting_structure": "a measured one from the Crystallography Open Database"}, "ground_state": {"method": "r²SCAN+rVV10", "program": "dft", "energy_above_hull_meV_per_atom": 280, "band_gap_eV": 2.19, "magnetic_order": "none"}, "notes_on_the_results": {"notes": ["Spin–orbit coupling doesn't change the gap in r²SCAN on this structure, and so is taken not to change HSE06's.", "The remaining notes are on the crystal's structure and ground state.", "Its volume ends 8% smaller than in the measured structure from which it began. The calculation leaves out thermal and zero-point expansion."]}, "run_times": {"this_property": ["HSE06 single point with band energies (54 atoms, 24 k-points, bands at 6 k-points): 29 s on 32 vCPUs (AMD EPYC).", "r²SCAN single point, 2 runs (54 atoms): 8 s (24 k-points) and 12 s (72 k-points) on 16 vCPUs (AMD EPYC).", "r²SCAN single point with band energies, 3 runs (54 atoms, 24 k-points): from 16 s (bands at 20 k-points) to 22 s (bands at 62 k-points) on 16 vCPUs (AMD EPYC), summing to 56 s.", "r²SCAN+SOC single point with band energies (54 atoms, 24 k-points, with a search for the band edges over many further k-points): 2.2 min on 16 vCPUs (AMD EPYC).", "Together these used 71 vCPU-minutes.", "Of these, the runs added for a study of the band edges with spin–orbit coupling (methods run: r²SCAN, r²SCAN+SOC) used 55 vCPU-minutes.", "A calculation may also rest on runs that weren't added for it."]}}